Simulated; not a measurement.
{"step": "AlHCl* → AlH* + Cl*", "face": "W(110)", "about": "Part of a network of reactions for the thermal atomic layer deposition of W on itself. The slab was cut from the crystal at rev-vdW-DF2's lattice (a = 3.172 Å), and is 6.7 Å thick, with its lowest 50% of atoms held. In rev-vdW-DF2's tests of this slab with Cl, CO and an adatom, a finer k-mesh than the energies' moved an energy of adsorption by up to 0.04 eV (2.1%), a wider cell (where the site was the same) by 0.010 eV (0.5%), and more held layers by 0.02 eV (0.8%), where the percentages are of those energies' mean size.", "method": "Plane-wave PAW DFT in our DFT code. rev-vdW-DF2 made the structures and vibrations, from starts that learned potentials proposed, and r²SCAN+rVV10, optB88-vdW and RPBE are single points on those structures. optB88-vdW is close kin to rev-vdW-DF2, so their agreement shows little, and RPBE has no dispersion, so it binds large fragments too weakly. A star marks what is adsorbed. Each fragment is alone in its cell on a clean face, where a film that grows is crowded and rough. Energies are electronic, with no zero-point energy unless they say so. The slab is W64, with its lowest 32 atoms held, in a cell of 1.14 nm² by 22.5 Å, with a dipole correction. Its k-mesh is 3×3 for structures and 3×3 for energies, which are extrapolated from a Gaussian smearing of 0.2 eV. Each energy had a search for lower electronic states. rev-vdW-DF2's also tested for a magnet, and the other methods have spin only where it found one. Wavenumbers are with the slab held still, so by the reduced mass the stretch of a bond to one of its atoms is too low, by up to about half where that atom is much the lighter. Reactants and products are each at their lowest found, and apart, from runs that aren't among those timed here. Atoms count as bonded within 1.22 times the sum of their covalent radii plus 0.1 Å, and hollows of different stacking aren't told apart.", "search": "The learned potential PET-MAD began 18 scans and 40 guesses with the bonds half made, and refined the lowest, which it also tried at 24 other places. Another learned potential climbed from 32 copies of the lowest tops. DFT tried 3 of the lowest paths, and a lower one may exist. Moves between sites and conformers are taken to be faster than the step. One calculator jumped between all these structures, which is the likely cause of any warning on its trajectory's energy.", "known_errors": ["Against 15 barriers of small molecules on Ru, Rh, Ir and NiAl, derived from measurements (three are those of functionals that match molecular beams, one of them RPBE), the mean absolute error was 0.41 eV (46% of the mean size) in rev-vdW-DF2, 0.50 (55%) in r²SCAN+rVV10, 0.35 (39%) in optB88-vdW and 0.16 (18%) in RPBE. On average rev-vdW-DF2 put the 7 from the gas 0.56 eV (77%) too low, the 5 splittings on the surface 0.29 eV (31%) too low and the 3 recombinations 0.28 eV (22%) too high. In rev-vdW-DF2, 29 differences between them of over 0.2 eV (0.87 on average) were 58% off, and 86% had the right sign. So rev-vdW-DF2 missed our pass mark (0.2 eV and 25%, with differences under 50% off and 85% right in sign). RPBE met it. Trends between faces are barely tested. No measured case had a halogen, a precursor or a large ligand, or was on Mo or a silicide.", "In all 26 whole reactions that were checked against tabulated enthalpies (of metal halides, carbonyls and RuO₄), all four methods put the way from the gaseous precursor to the film too far uphill, by a mean 1.6 to 1.9 eV a molecule (47% to 57% of the mean size). Their spread doesn't show this error, and how it's shared among the steps is unknown.", "A random 162 steps were searched again on PET-MAD alone, about three times as hard and from another seed. In rev-vdW-DF2 its top was over 0.1 eV lower (about 14% of a typical barrier) in 24, and that much higher in 11. Only 10 of the lower ones were converged saddles that lead to the products, and those were at most 0.5 eV lower.", "As a test of the program alone, VASP made r²SCAN+rVV10 single points on the same structures for 1099 steps of smaller fragments without spin. Its barriers differed from our DFT code's by a mean 0.004 eV (0.6% of their mean size), and by at most 0.03."], "outcome": "The top is a saddle that was converged on DFT's forces, with a negative curvature along its mode. DFT relaxations from its two sides gave the structures before and after it. Those could stop at 0.05 eV/Å, so either may be a shelf and no true minimum.", "top_above_the_reactants_eV": {"rev-vdW-DF2": 0.46, "r²SCAN+rVV10": 0.6, "optB88-vdW": 0.52, "RPBE": 0.91, "range": "0.45 eV, 72% of their mean size (0.14 eV without RPBE)"}, "reaction_energy_eV": {"rev-vdW-DF2": 0.02, "r²SCAN+rVV10": 0.03, "optB88-vdW": 0.11, "RPBE": 0.45, "range": "0.43 eV, 282% of their mean size (0.09 eV without RPBE)", "signs": "too near zero to tell"}, "rates": {"about": "By transition-state theory, at kT/h over the highest in free energy of the top and the two sides, with no tunnelling, diffusion or count of equivalent paths. Where two fragments meet, a constant is per site, and is to be multiplied by both coverages. The adsorbate's atoms vibrate harmonically on a rigid slab, with imaginary modes and those under 50 cm⁻¹ raised to that, which understates the entropy of what is loosely bound.", "°C": [200, 300, 400], "forward": {"rev-vdW-DF2_zero_point_change_to_the_top_eV": -0.03, "rev-vdW-DF2_prefactor_over_the_top_at_300_°C_per_s": "1.1e+12", "log10_rate_constant_per_s": {"rev-vdW-DF2": [7.4, 8.2, 8.8], "r²SCAN+rVV10": [6.0, 7.1, 7.8], "optB88-vdW": [6.8, 7.7, 8.4], "RPBE": [2.6, 4.3, 5.4], "range": [4.8, 3.9, 3.4], "range_without_RPBE": [1.4, 1.1, 1.0]}}, "backward": {"rev-vdW-DF2_zero_point_change_to_the_top_eV": -0.01, "rev-vdW-DF2_prefactor_over_the_top_at_300_°C_per_s": "3.4e+12", "log10_rate_constant_per_s": {"rev-vdW-DF2": [8.0, 8.8, 9.4], "r²SCAN+rVV10": [6.6, 7.6, 8.4], "optB88-vdW": [8.2, 9.0, 9.5], "RPBE": [7.7, 8.5, 9.2], "range": [1.6, 1.4, 1.1], "range_without_RPBE": [1.6, 1.4, 1.1]}}}, "in_rev-vdW-DF2": {"apart": {"AlHCl*": "Al to 4 W; H to 1 W", "AlH*": "Al to 4 W; H to 1 W", "Cl*": "Cl to 3 W"}, "along_the_path": {"before": {"eV_against_the_top_on_the_structures_mesh": -0.06, "parting_Al1–Cl2_Å": 2.42, "bonded": "Al to 3 W; Cl to 2 W; H to 1 W"}, "top": {"eV_against_the_top_on_the_structures_mesh": 0.0, "parting_Al1–Cl2_Å": 2.85, "bonded": "Al to 3 W; Cl to 3 W; H to 1 W"}, "after": {"eV_against_the_top_on_the_structures_mesh": -0.34, "parting_Al1–Cl2_Å": 4.65, "bonded": "Al to 4 W; Cl to 3 W; H to 1 W"}}, "at_the_top": {"bonds_to_the_slab_Å": {"Al1–W(s)": [2.61, 2.67, 3.01], "Cl2–W(s)": [2.55, 2.6, 2.86], "H3–W(s)": [1.87]}, "own_bonds_Å": {"Al1–H3": 1.8}, "bader_charge_e": -0.33, "bader_charges_e": {"Al1": 0.92, "Cl2": -0.65, "H3": -0.6}, "work_function_eV": {"clean": 5.02, "with_it": 4.67}, "d_band_centre_of_the_bonded_atoms_when_clean_eV": 0.0, "largest_move_of_a_slab_atom_Å": 0.06, "wavenumbers_cm-1": "77i 77 131 170 224 251 401 1016 1354", "structure_Å": "Al1 0.00 0.00 2.19; Cl2 2.85 0.07 2.07; H3 0.42 -1.72 1.83; W(s) -0.05 -1.57 0.03; W(s) -0.97 1.10 0.04; W(s) 1.76 1.12 0.02; W(s) 2.75 -1.54 0.03; W(s) 4.56 1.08 0.01"}}, "run_times": ["a search for a fragment's poses with the learned potential PET-MAD (67 atoms): 80 s on 16 vCPUs (AMD EPYC).", "a search for a step's saddles with the learned potential PET-MAD (67 atoms): 343 s on 16 vCPUs (Intel Xeon).", "rev-vdW-DF2 search for a saddle and its ends in our DFT code, with the learned potential PET-MAD choosing the steps (67 atoms): 789 s on 16 vCPUs (AMD EPYC).", "rev-vdW-DF2 relaxation of a slab in our DFT code (64 atoms): 78 s on 16 vCPUs (Intel Xeon).", "rev-vdW-DF2 single point on a slab in our DFT code, with a search for lower electronic states, 3 runs (64 to 67 atoms): 35 to 567 s each on 16 vCPUs (AMD EPYC, Intel Xeon).", "r²SCAN+rVV10 single point on a slab in our DFT code, with a search for lower electronic states, 2 runs (64 to 67 atoms): 196 to 222 s each on 16 vCPUs (Intel Xeon).", "optB88-vdW single point on a slab in our DFT code, with a search for lower electronic states, 2 runs (64 to 67 atoms): 55 to 75 s each on 16 vCPUs (AMD EPYC).", "RPBE single point on a slab in our DFT code, with a search for lower electronic states, 2 runs (64 to 67 atoms): 36 to 37 s each on 16 vCPUs (AMD EPYC).", "searches for saddles and their ends with a learned potential, and not DFT (67 atoms): 13 s on one shared H100.", "rev-vdW-DF2 force constants of an adsorbate by finite differences in our DFT code (67 atoms): 1,136 s on 16 vCPUs (Intel Xeon)."]}